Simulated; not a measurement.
{"formula": "KFeCl4", "space_group": "Pnna", "property": "refractive index and optical absorption", "method": {"name": "r²SCAN+U+rVV10 by independent particles, moved to HSE06's gap, without excitons, local fields, phonons or spin–orbit coupling", "program": "dft", "known_error": "We have no test on magnets, and in our tests on 54 other crystals with direct gaps over 1.2 eV, it missed the refractive index measured below the gap by 3% on average."}, "notes": ["In a magnet one shift for all transitions is crude, and those within an ion's own shell, which colour many such crystals, are missing.", "The onsets share the error of HSE06's gap. In our tests on 44 magnetic insulators of 3d metals, HSE06 missed the measured gap, mostly an edge of absorption, by 0.7 eV on average, and was usually too wide.", "Coordinates of k are in the reciprocal axes of the conventional cell.", "The remaining notes are on the crystal's structure and ground state.", "In our tests on five chlorides and bromides, the gap in r²SCAN with a U was up to 1.5 eV too narrow.", "r²SCAN+U+rVV10 can choose the wrong magnetic order, or give one to a crystal that really has none."], "values": {"refractive_index_at_long_wavelengths": 1.74, "electronic_permittivity": 3.01, "refractive_index_at_589_nm": 1.79, "refractive_index_at_589_nm_by_polarisation": {"along a": 1.81, "along b": 1.78, "along c": 1.78}, "birefringence_at_long_wavelengths": 0.02, "birefringence_at_589_nm": 0.025, "abbe_number": 16, "onset_of_direct_absorption_at_1_per_μm_eV": 3.78, "onset_above_band_gap_eV": 0.02, "onset_of_direct_absorption_at_10_per_μm_eV": 3.86, "direct_absorption_at_589_nm_per_μm": 0, "efficiency_of_an_ideal_solar_cell_0.5_μm_thick_by_direct_absorption_percent": 0.3}, "structure": {"cell": {"a": 7.296, "b": 9.642, "c": 9.531}, "sites": [["K", "4d", 0.1787, 0.25, 0.25], ["Fe", "4c", 0.25, 0, 0.6838], ["Cl", "8e", 0.0086, 0.0455, 0.8165], ["Cl", "8e", 0.1674, 0.679, 0.9468]], "relaxed_in": "r²SCAN+U+rVV10 (U = 2.5 eV on Fe)", "starting_structure": "a calculated one from the Materials Cloud three-dimensional crystals database, as copied in the data set Massive Atomic Diversity"}, "ground_state": {"method": "r²SCAN+U+rVV10", "program": "dft", "energy_above_hull_meV_per_atom": 0, "magnetic_order": "antiferromagnetic"}, "notes_on_the_results": {"notes": ["Every transition is moved up by 0.89 eV, which makes the least direct gap 3.77 eV, as in HSE06. That is also its band gap, to within 0.02 eV.", "The transition across r²SCAN+U+rVV10's least direct gap, at the zone-boundary point k = (0.5, 0, 0), is weak: its Kane energy 2|p|²/m is 0.02 eV, as a mean over polarisations (0.05 along a, 0.01 along b and 0.00 along c). That is summed over the 2 transitions within about 0.03 eV of the lowest. The first transition at that point whose mean Kane energy is 1 eV or more lies 2.35 eV higher. But absorption is strong just above that gap, so the transition across the least direct gap doesn't describe the edge.", "The polarisations' onsets lie close together: their spread, from where one reaches 1 per μm to where all do, is 0.03 eV.", "Up to 11 eV, the mean ε₂, smoothed, has peaks of 3.4 at 4.2 eV, 1.0 at 5.3 eV, 2.0 at 6.1 eV and 2.6 at 6.9 eV.", "The remaining notes are on the crystal's structure and ground state.", "The crystal's relaxation began in space group P2_1/c with 24 atoms in the primitive cell, and ended within 0.03 Å of the higher symmetry of space group Pnna."]}, "run_times": {"this_property": ["HSE06 single point with band energies (24 atoms, 12 k-points, bands at 7 k-points, spin-polarised): 2.3 min on 32 vCPUs (AMD EPYC).", "r²SCAN+U+rVV10 single point with independent-particle optics, 2 runs (24 atoms, 54 k-points, spin-polarised): 1.9 min (1 k-point for the optics, 71 empty bands) and 46 min (139 empty bands) on 16 vCPUs (AMD EPYC).", "Together these used 14 vCPU-hours."]}}